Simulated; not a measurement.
{"formula": "Zr2Te", "space_group": "Pnma", "property": "relaxed structure and formation energy", "method": {"name": "r²SCAN", "program": "dft", "known_error": "On compounds other than oxides and halides in our tests, it missed measured formation enthalpies by 0.06 eV per atom and volumes by 1.6% on average. Its competing phases and elements may have used one too. Put on one zero, their energies agreed within 0.13 meV per atom in nine of ten, but about one magnetic run in fifty ended in another state."}, "notes": ["A learned potential took the relaxation's first steps, and DFT finished it. No distortion of lower symmetry was looked for, except any that an order of spins or orbitals brings, so the crystal may be unstable against one.", "The values with spin–orbit coupling rest on a further run, with no atom moved. All the others leave it out.", "The hull is built from a list of measured and predicted phases of these elements, in the same method. Most of those were relaxed by a learned potential and then loosely by DFT, which in a few left the potential's cell as it was.", "In our tests the cohesive energies of 22 transition metals missed by 0.4 eV per atom on average, and a compound carries its elements' errors in proportion.", "The states at the Fermi level are averaged over about 0.1 eV.", "A label such as Zr1 counts that element's sites, in the structure's order.", "The formation energy is relative to ω-Zr (lower in r²SCAN than its usual form) and trigonal Te."], "values": {"formation_energy_eV_per_atom": -0.741, "energy_above_hull_meV_per_atom": 1, "cohesive_energy_eV_per_atom": 5.29, "band_gap_eV": 0.0, "states_at_fermi_level_per_eV_per_atom": 0.63, "unenhanced_sommerfeld_coefficient_mJ_per_K2_per_mol_of_atoms": 1.49, "density_g_per_cm3": 7.45, "volume_Å3_per_atom": 23.04, "magnetic_order": "none", "formation_energy_with_spin_orbit_eV_per_atom": -0.734, "band_gap_with_spin_orbit_eV": 0.0, "states_at_fermi_level_with_spin_orbit_per_eV_per_atom": 0.63, "dimensions_of_bonding": 3, "is_polar": false, "nearest_neighbours_Å": {"Zr–Te": 2.86}, "neighbours": {"Zr1": "2 Te at 2.95 and 3.03 Å and 9 Zr at 3.09 to 3.59 Å", "Zr2": "3 Te (2 at 2.89 and 1 at 2.95 Å) and 11 Zr at 3.11 to 3.86 Å", "Zr3": "5 Te (1 at 2.86, 2 at 2.88 and 2 at 2.93 Å) and 5 Zr (2 at 3.22, 1 at 3.51 and 2 at 3.58 Å)", "Zr4": "5 Te at 2.93 to 3.17 Å and 6 Zr (2 at 3.22, 2 at 3.28 and 2 at 3.72 Å)", "Zr5": "4 Te (2 at 2.92 and 2 at 2.97 Å) and 11 Zr (4 at 3.20 to 3.26 and 7 at 3.72 to 3.94 Å)", "Zr6": "5 Te (2 at 2.92, 2 at 2.99 and 1 at 3.03 Å) and 10 Zr at 3.33 to 3.90 Å", "Te1": "7 Zr at 2.86 to 2.99 Å", "Te2": "8 Zr at 2.93 to 3.14 Å", "Te3": "9 Zr at 2.88 to 3.17 Å"}, "lowest_mixture_of_other_formulas": [{"formula": "Zr3Te", "space_group": "I-4", "share_of_atoms": 0.571, "formation_energy_eV_per_atom": -0.577, "structure_is_from": "the Materials Project"}, {"formula": "Zr5Te4", "space_group": "I4/m", "share_of_atoms": 0.429, "formation_energy_eV_per_atom": -0.961, "structure_is_from": "the Materials Project"}], "energy_above_that_mixture_meV_per_atom": 1}, "structure": {"cell": {"a": 20.027, "b": 3.863, "c": 10.722}, "sites": [["Zr", "4c", 0.0154, 0.25, 0.1089], ["Zr", "4c", 0.1043, 0.25, 0.8533], ["Zr", "4c", 0.1586, 0.25, 0.5425], ["Zr", "4c", 0.276, 0.25, 0.2487], ["Zr", "4c", 0.3545, 0.25, 0.5788], ["Zr", "4c", 0.4673, 0.25, 0.8891], ["Te", "4c", 0.1306, 0.25, 0.2808], ["Te", "4c", 0.2395, 0.25, 0.9636], ["Te", "4c", 0.4271, 0.25, 0.1617]], "relaxed_in": "r²SCAN", "before_relaxation": {"source": "a calculated one from the Materials Project", "space_group": "Pnma", "cell": {"a": 20.036, "b": 3.863, "c": 10.726}, "sites": [["Zr", "4c", 0.0153, 0.25, 0.1087], ["Zr", "4c", 0.1046, 0.25, 0.8528], ["Zr", "4c", 0.1583, 0.25, 0.5414], ["Zr", "4c", 0.2757, 0.25, 0.2479], ["Zr", "4c", 0.3545, 0.25, 0.5778], ["Zr", "4c", 0.4673, 0.25, 0.8892], ["Te", "4c", 0.1305, 0.25, 0.28], ["Te", "4c", 0.2398, 0.25, 0.9631], ["Te", "4c", 0.427, 0.25, 0.1617]]}}, "notes_on_the_results": {"notes": ["Through its 2 to 5 Te, each Zr shares a face with 0 to 1 Zr, edges with 2 to 11 Zr, and corners with 10 to 18 Zr (Zr–Te–Zr 63 to 142°).", "Another structure of this formula, one built by analogy with a form of Zr₂Se, in space group Pnnm, lies 2 meV per atom below the crystal, which counts as a tie, and has nearly the same volume.", "The relaxed crystal is itself among the listed phases, one from the Materials Project, and the Materials Project or the COD lists a sample in its space group.", "No lower state came from starting with parallel or opposed spins. The first, coarse run had moments, which died in the relaxation."]}, "run_times": {"relaxation_and_ground_state": ["The learned potential PET-MAD, first guess at the structure, which DFT may not use (36 atoms): 13 s on 4 vCPUs (AMD EPYC).", "r²SCAN single point, 15 runs: from 15 s (36 atoms, 40 k-points, light settings) to 1.9 min (72 atoms, 24 k-points, spin-polarised, light settings) on 16 vCPUs, summing to 11 min.", "r²SCAN relaxation, 2 runs (36 atoms, 48 k-points, spin-polarised, 5 steps): 1.8 to 1.9 min each on 16 vCPUs (AMD EPYC).", "r²SCAN single point with band energies (36 atoms, 72 k-points, bands at 84 k-points): 87 s on 16 vCPUs (AMD EPYC).", "r²SCAN single point with density of states (36 atoms, 24 k-points, 192-point k-mesh for the density of states): 34 s on 16 vCPUs (AMD EPYC).", "r²SCAN+SOC single point with density of states (36 atoms, 24 k-points, 192-point k-mesh for the density of states): 2.5 min on 16 vCPUs (AMD EPYC).", "Together these used 5.2 vCPU-hours."]}}